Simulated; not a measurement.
{"formula": "BaNi(CO3)2", "space_group": "R-3m", "property": "band gap", "method": {"name": "HSE06, without phonons or spin–orbit coupling", "program": "dft", "known_error": "In our tests on 44 magnetic insulators of 3d metals, HSE06 missed the measured gap, mostly an edge of absorption, by 0.7 eV on average, and was usually too wide."}, "notes": ["Whether the gap is direct is judged in the zone of the magnetic cell, which is twice as large as the crystal's primitive cell and folds its bands.", "Excitations within a partly filled d shell can absorb light far below this gap.", "The remaining notes are on the crystal's structure and ground state.", "A non-collinear magnetic order, of which none was calculated, may be lower.", "r²SCAN+U can choose the wrong magnetic order, or give one to a crystal that really has none."], "structure": {"cell": {"a": 5.01, "c": 16.669}, "sites": [["Ba", "3a", 0, 0, 0], ["Ni", "3b", 0, 0, 0.5], ["C", "6c", 0, 0, 0.24], ["O", "18h", 0.1479, 0.8521, 0.2433]], "relaxed_in": "r²SCAN+U (U = 2.4 eV on Ni)", "starting_structure": "a calculated one from the Alexandria database"}, "values": {"band_gap_eV": 4.89, "gap_type": "indirect", "least_direct_gap_eV": 5.06, "sizes_of_the_largest_moments_within_atomic_spheres_μB": {"Ni": 1.75}}, "ground_state": {"method": "r²SCAN+U", "program": "dft", "energy_above_hull_meV_per_atom": 41, "band_gap_eV": 3.51, "magnetic_order": "antiferromagnetic"}, "run_times": {"this_property": ["HSE06 single point with band energies (20 atoms, 24 k-points, bands at 6 k-points, spin-polarised): 43 s on 16 vCPUs (AMD EPYC)."]}}